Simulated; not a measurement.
{"material": "amorphous Mg₀.₆Al₀.₄O₁.₂ on monolayer MoS₂", "family": "amorphous insulators on monolayer channels", "design": {"channel": "MoS2", "host": "Mg", "guest": "Al", "share": 0.4, "nitrogen": 0}, "what": "one periodic stack of amorphous Mg₀.₆Al₀.₄O₁.₂ and monolayer MoS₂, with two interfaces", "formula": "Al26Mg39Mo12H8O82S24", "method": "A stack is periodic, with one perfect trigonal prismatic sheet of 12 formula units between the two faces of a film of the insulator. The film was melted and quenched alone by the learned potential PET-MAD, with every mass set to 25 u, and four hydrogens on each face, which extra anions balance (two H₂O in an oxide). Restraints kept it within 21 Å, the anions apart, and each hydrogen on an anion near its face. That potential, with D3's dispersion, laid the sheet on the film and set the stack's height. Then r²SCAN+rVV10 relaxed its atoms for up to about eight steps at Γ, and r²SCAN at one other k-point lined up the sheet and the film's middle by the potentials at their atoms. The insulator's edges are medians over 6 cells of the glass alone, which PET-MAD quenched and r²SCAN relaxed. They are from PBE0 with 1/ε∞ of exact exchange, in one snapshot of PET-MAD's zero-point and 300 K vibrations. The sheet is cut from the 2H crystal, as r²SCAN+rVV10 relaxes that. Its edges are the free sheet's in HSE06, each moved as spin–orbit coupling moves r²SCAN's. The code is our DFT code, but for the crystal, the spin–orbit shifts and the glass's ε∞, which are VASP's.", "check_against_measurements": {"summary": "This method failed its check, against 20 barriers for holes by photoemission on MoS₂ and WS₂ of one or more layers. A change of insulator was 1.31 eV off (root mean square), where 0.5 was allowed and predicting no change gives 1.28. The values were 1.0 eV off, and the worst, one each of TiO₂ and ZnO, 2.5 eV. Three changes of channel on silica were 0.95 eV off, against 0.57. Six conduction edges by internal photoemission were from 0.4 eV too low to 1.4 eV too high. These figures are from before hydrogen was tethered to the anions in the melt. The channel's gap, which the barrier for electrons subtracts, is unchecked, as are the density, the permittivity and the bonds.", "properties": {}}, "caveats": ["The barriers rest on the dipoles of the film's faces, which the potential and the assumed amount of hydrogen set, and the standard errors leave that out. The potential feels no long-range field, and nothing keeps a film unpolarised. So a stack's barriers are for the film's middle, between faces whose own can differ by 2 eV. An insulator that is grown on a sheet may meet it quite differently, and its screening of the sheet's gap isn't included.", "A stack has a gap if r²SCAN gives it over 0.3 eV at its one k-point. The others are averaged in, and the mean is unsound if they are the majority.", "By our own rule, a cell is partly crystallised if its cations' strongest Bragg peak is over half a perfect crystal's. Glassy ones have 0.15 to 0.4 of it, and some lie between.", "The hybrid's gaps of these glasses can miss those of real films by about 2 eV either way. Silica's is 9.9 eV against a measured 8.9 (Afanas'ev and Stesmans, 2000).", "The quick quench leaves defects in some films, such as molecules of water, or silicon with under four anions."], "this_stack": {"electron_barrier_ev": 3.018, "hole_barrier_ev": 1.292, "r2scan_gap_at_one_k_point_ev": 1.337}, "mean_of_all_stacks": {"electron_barrier_ev": 2.762, "hole_barrier_ev": 1.548, "percent_with_a_gap": 100.0}, "partly_crystallised": false, "strongest_bragg_peak_of_the_cations": 0.216, "closest_pair_across_without_hydrogen": {"atoms": "S–O", "angstrom": 2.75}, "hydrogens_on_no_anion": 0, "oxygens_with_two_or_more_hydrogens": 0, "quench_ps": 15.0, "structure_from_learned_potential": {"lattice_angstrom": [[11.0, 0.0, 0.0], [-5.5, 9.526, 0.0], [0.0, 0.0, 25.897]], "sites_fractional": [["Mo", 0.1519, 0.6702, 0.0545], ["S", 0.8178, 0.3364, 0.9951], ["S", 0.8198, 0.3378, 0.1156], ["Mo", 0.3185, 0.0037, 0.0551], ["S", 0.9847, 0.6702, 0.9949], ["S", 0.987, 0.671, 0.1151], ["Mo", 0.1525, 0.1708, 0.0551], ["S", 0.8196, 0.8381, 0.995], ["S", 0.8183, 0.8368, 0.1153], ["Mo", 0.3177, 0.5032, 0.0537], ["S", 0.9858, 0.1701, 0.9953], ["S", 0.9866, 0.1715, 0.1151], ["Mo", 0.4848, 0.8376, 0.054], ["S", 0.1505, 0.5033, 0.9942], ["S", 0.1526, 0.5044, 0.1144], ["Mo", 0.4836, 0.3362, 0.0556], ["S", 0.1523, 0.0041, 0.9951], ["S", 0.1522, 0.0042, 0.1152], ["Mo", 0.6517, 0.6722, 0.0548], ["S", 0.3188, 0.3355, 0.9946], ["S", 0.3183, 0.3387, 0.1149], ["Mo", 0.8204, 0.0041, 0.0556], ["S", 0.4857, 0.6713, 0.9937], ["S", 0.4825, 0.6711, 0.1129], ["Mo", 0.653, 0.1708, 0.0558], ["S", 0.3177, 0.8375, 0.9943], ["S", 0.3184, 0.8364, 0.1145], ["Mo", 0.8196, 0.5034, 0.0553], ["S", 0.4866, 0.1721, 0.996], ["S", 0.485, 0.1701, 0.1156], ["Mo", 0.9854, 0.8371, 0.0552], ["S", 0.6513, 0.5037, 0.9965], ["S", 0.6513, 0.5045, 0.1144], ["Mo", 0.9853, 0.3368, 0.0549], ["S", 0.6555, 0.0054, 0.9958], ["S", 0.6519, 0.0026, 0.1153], ["O", 0.209, 0.9224, 0.4956], ["O", 0.7301, 0.9189, 0.6303], ["Al", 0.6752, 0.3089, 0.7624], ["O", 0.4576, 0.1468, 0.5557], ["Mg", 0.985, 0.9672, 0.8017], ["O", 0.849, 0.6458, 0.682], ["O", 0.5263, 0.0464, 0.892], ["O", 0.5252, 0.3933, 0.4483], ["Mg", 0.4623, 0.9634, 0.3091], ["O", 0.666, 0.2759, 0.3943], ["O", 0.8378, 0.4454, 0.6002], ["Al", 0.2977, 0.3713, 0.3362], ["Al", 0.5548, 0.5454, 0.6245], ["O", 0.332, 0.0069, 0.355], ["O", 0.3824, 0.2714, 0.3258], ["Mg", 0.3512, 0.1469, 0.8058], ["O", 0.2329, 0.4398, 0.286], ["Mg", 0.6434, 0.1413, 0.6774], ["O", 0.3969, 0.4957, 0.3846], ["O", 0.0588, 0.3387, 0.7651], ["O", 0.8635, 0.288, 0.8575], ["O", 0.3132, 0.8693, 0.6089], ["O", 0.0649, 0.498, 0.453], ["O", 0.9212, 0.315, 0.3348], ["Mg", 0.1785, 0.1049, 0.7104], ["Mg", 0.7952, 0.8105, 0.4308], ["Mg", 0.3234, 0.4873, 0.6701], ["O", 0.5509, 0.6458, 0.2097], ["O", 0.4919, 0.6723, 0.632], ["O", 0.4518, 0.1078, 0.4548], ["Al", 0.0433, 0.3792, 0.2831], ["Mg", 0.5126, 0.4562, 0.8272], ["O", 0.6573, 0.7917, 0.7269], ["O", 0.6886, 0.6341, 0.5822], ["O", 0.9869, 0.4762, 0.6883], ["O", 0.2877, 0.6077, 0.7131], ["O", 0.3839, 0.1396, 0.6851], ["O", 0.9726, 0.3316, 0.5394], ["O", 0.8744, 0.011, 0.3387], ["O", 0.6893, 0.0706, 0.4644], ["Al", 0.1211, 0.8258, 0.774], ["Al", 0.6986, 0.7128, 0.2477], ["Al", 0.2142, 0.3252, 0.7747], ["Al", 0.3749, 0.4028, 0.4447], ["Al", 0.4648, 0.3252, 0.704], ["Mg", 0.9307, 0.4839, 0.5202], ["Mg", 0.3335, 0.6354, 0.7884], ["O", 0.3581, 0.7693, 0.436], ["O", 0.1761, 0.5495, 0.3624], ["O", 0.173, 0.1538, 0.7927], ["Al", 0.766, 0.6088, 0.3402], ["O", 0.3396, 0.467, 0.8101], ["O", 0.4264, 0.3708, 0.6105], ["O", 0.7758, 0.8133, 0.506], ["O", 0.1433, 0.2594, 0.368], ["Mg", 0.6684, 0.2872, 0.568], ["O", 0.1313, 0.617, 0.5555], ["Mg", 0.1578, 0.4796, 0.5137], ["Al", 0.1876, 0.6439, 0.4169], ["Al", 0.6559, 0.8084, 0.7948], ["Mg", 0.9315, 0.6008, 0.2668], ["O", 0.8071, 0.9699, 0.8113], ["Mg", 0.5422, 0.8537, 0.4673], ["Mg", 0.0106, 0.8319, 0.6677], ["O", 0.5214, 0.9419, 0.6876], ["Al", 0.1384, 0.6195, 0.7193], ["O", 0.787, 0.6407, 0.4053], ["O", 0.4991, 0.8053, 0.8117], ["O", 0.8915, 0.6357, 0.5004], ["O", 0.1512, 0.7805, 0.7047], ["Mg", 0.2814, 0.3522, 0.5625], ["Mg", 0.459, 0.9567, 0.824], ["O", 0.696, 0.4647, 0.8779], ["Al", 0.2492, 0.6118, 0.3023], ["Mg", 0.8248, 0.6169, 0.8302], ["Al", 0.935, 0.9252, 0.2989], ["O", 0.0138, 0.9379, 0.4148], ["Al", 0.836, 0.7199, 0.5435], ["O", 0.9279, 0.7543, 0.3124], ["O", 0.662, 0.1124, 0.3115], ["O", 0.6463, 0.6526, 0.3123], ["O", 0.4989, 0.8264, 0.542], ["Al", 0.6378, 0.196, 0.456], ["O", 0.6716, 0.6517, 0.8055], ["O", 0.9468, 0.2362, 0.2406], ["O", 0.9593, 0.1629, 0.437], ["O", 0.4312, 0.262, 0.8683], ["Mg", 0.3365, 0.1568, 0.6115], ["Mg", 0.0236, 0.4191, 0.6072], ["Mg", 0.0297, 0.7953, 0.4579], ["O", 0.9948, 0.7934, 0.823], ["O", 0.6007, 0.1603, 0.8056], ["Mg", 0.7103, 0.6475, 0.7281], ["O", 0.1263, 0.76, 0.4043], ["Al", 0.3244, 0.1112, 0.5013], ["O", 0.3849, 0.0477, 0.257], ["O", 0.2847, 0.317, 0.7118], ["Al", 0.7498, 0.2942, 0.3349], ["Mg", 0.6498, 0.7981, 0.5672], ["O", 0.1245, 0.0415, 0.6401], ["Mg", 0.1587, 0.8044, 0.5592], ["Al", 0.3008, 0.0989, 0.3037], ["O", 0.2157, 0.1471, 0.5479], ["Mg", 0.7232, 0.4899, 0.4545], ["Mg", 0.3287, 0.6879, 0.589], ["O", 0.1199, 0.0116, 0.2999], ["O", 0.9469, 0.2304, 0.6522], ["O", 0.8179, 0.4643, 0.786], ["Mg", 0.0435, 0.357, 0.3974], ["O", 0.2655, 0.1972, 0.4442], ["O", 0.0433, 0.9201, 0.7364], ["Mg", 0.455, 0.2337, 0.3962], ["Mg", 0.0986, 0.8728, 0.3564], ["O", 0.7809, 0.2132, 0.7374], ["Al", 0.0531, 0.0238, 0.5783], ["Mg", 0.3167, 0.9208, 0.4282], ["Mg", 0.6171, 0.2491, 0.8755], ["Mg", 0.7703, 0.1262, 0.8073], ["Al", 0.5888, 0.8305, 0.6738], ["Al", 0.8289, 0.0947, 0.6116], ["O", 0.4124, 0.7621, 0.307], ["O", 0.666, 0.3359, 0.6907], ["Mg", 0.8818, 0.1571, 0.5033], ["O", 0.5498, 0.508, 0.6903], ["Mg", 0.7778, 0.0427, 0.3959], ["Al", 0.0895, 0.1249, 0.4147], ["Al", 0.949, 0.3025, 0.7113], ["O", 0.8145, 0.8971, 0.2486], ["Mg", 0.9789, 0.4475, 0.8091], ["O", 0.5122, 0.3251, 0.7704], ["Mg", 0.4926, 0.9869, 0.5731], ["O", 0.9934, 0.8366, 0.5778], ["O", 0.6452, 0.8389, 0.4072], ["O", 0.7995, 0.6337, 0.2233], ["Mg", 0.8007, 0.0673, 0.2801], ["O", 0.7313, 0.3405, 0.4969], ["O", 0.2258, 0.4682, 0.6037], ["O", 0.1339, 0.6351, 0.7879], ["O", 0.7792, 0.4635, 0.3138], ["Al", 0.8279, 0.4851, 0.6647], ["O", 0.3078, 0.4465, 0.4971], ["O", 0.9262, 0.0696, 0.5627], ["Mg", 0.5211, 0.6947, 0.3583], ["Mg", 0.3398, 0.9286, 0.6826], ["O", 0.2971, 0.9527, 0.7904], ["O", 0.6863, 0.1315, 0.6017], ["O", 0.086, 0.5574, 0.2665], ["H", 0.4059, 0.077, 0.2218], ["H", 0.4719, 0.653, 0.221], ["H", 0.7517, 0.5737, 0.1942], ["H", 0.9771, 0.2291, 0.2063], ["H", 0.9017, 0.2709, 0.8882], ["H", 0.3756, 0.2435, 0.899], ["H", 0.5063, 0.9963, 0.9239], ["H", 0.6833, 0.4898, 0.9124]]}, "structure_after_r2scan": {"lattice_angstrom": [[11.0, 0.0, 0.0], [-5.5, 9.526, 0.0], [0.0, 0.0, 25.897]], "sites_fractional": [["Mo", 0.0786, 0.593, 0.0603], ["S", 0.7434, 0.2603, 0.0003], ["S", 0.7451, 0.26, 0.1211], ["Mo", 0.2437, 0.9259, 0.0612], ["S", 0.912, 0.5941, 0.0008], ["S", 0.9134, 0.593, 0.1208], ["Mo", 0.0775, 0.0924, 0.0607], ["S", 0.7445, 0.7595, 0.0004], ["S", 0.7436, 0.7598, 0.1209], ["Mo", 0.2437, 0.4255, 0.0594], ["S", 0.9108, 0.0923, 0.0002], ["S", 0.9111, 0.0934, 0.1208], ["Mo", 0.4104, 0.7588, 0.0609], ["S", 0.077, 0.4261, 0.9994], ["S", 0.0782, 0.4259, 0.1203], ["Mo", 0.4106, 0.2595, 0.0612], ["S", 0.0775, 0.9255, 0.0006], ["S", 0.0771, 0.9264, 0.1216], ["Mo", 0.5769, 0.5937, 0.0609], ["S", 0.2445, 0.2579, 0.0], ["S", 0.2433, 0.2599, 0.1209], ["Mo", 0.7443, 0.9261, 0.0608], ["S", 0.4112, 0.5935, 0.9998], ["S", 0.4077, 0.5902, 0.1202], ["Mo", 0.5777, 0.0932, 0.0609], ["S", 0.2449, 0.7606, 0.0004], ["S", 0.244, 0.7587, 0.1213], ["Mo", 0.745, 0.4269, 0.061], ["S", 0.41, 0.0928, 0.001], ["S", 0.4111, 0.0929, 0.1213], ["Mo", 0.911, 0.7599, 0.0611], ["S", 0.577, 0.4264, 0.0012], ["S", 0.5779, 0.4274, 0.1213], ["Mo", 0.9107, 0.2597, 0.0601], ["S", 0.5773, 0.9255, 0.0011], ["S", 0.5775, 0.9258, 0.1214], ["O", 0.2262, 0.9402, 0.4933], ["O", 0.7508, 0.9366, 0.6301], ["Al", 0.686, 0.3256, 0.7591], ["O", 0.4782, 0.166, 0.5531], ["Mg", 0.0042, 0.9867, 0.8023], ["O", 0.8682, 0.6647, 0.6812], ["O", 0.5624, 0.0814, 0.8934], ["O", 0.5427, 0.4078, 0.4449], ["Mg", 0.477, 0.9859, 0.305], ["O", 0.6767, 0.2805, 0.39], ["O", 0.8585, 0.4643, 0.598], ["Al", 0.3134, 0.3914, 0.3346], ["Al", 0.5748, 0.5644, 0.6254], ["O", 0.3469, 0.029, 0.3527], ["O", 0.3977, 0.292, 0.3226], ["Mg", 0.3756, 0.1693, 0.8055], ["O", 0.2549, 0.4638, 0.2829], ["Mg", 0.6599, 0.1596, 0.6743], ["O", 0.4091, 0.5126, 0.3843], ["O", 0.0707, 0.3534, 0.7637], ["O", 0.8755, 0.2997, 0.8549], ["O", 0.3324, 0.8911, 0.6065], ["O", 0.0856, 0.5159, 0.4506], ["O", 0.9331, 0.3326, 0.3327], ["Mg", 0.1972, 0.1226, 0.7094], ["Mg", 0.8089, 0.8243, 0.43], ["Mg", 0.3413, 0.5095, 0.6707], ["O", 0.5581, 0.691, 0.21], ["O", 0.5124, 0.6917, 0.6315], ["O", 0.4673, 0.124, 0.4526], ["Al", 0.0622, 0.4006, 0.2836], ["Mg", 0.5186, 0.4756, 0.8181], ["O", 0.6742, 0.8092, 0.7279], ["O", 0.7053, 0.647, 0.5814], ["O", 0.0025, 0.4955, 0.6879], ["O", 0.3043, 0.6302, 0.7127], ["O", 0.4005, 0.1543, 0.6836], ["O", 0.9943, 0.3506, 0.537], ["O", 0.8815, 0.027, 0.3351], ["O", 0.7054, 0.087, 0.4637], ["Al", 0.1386, 0.8439, 0.7756], ["Al", 0.7073, 0.7337, 0.2458], ["Al", 0.2264, 0.3415, 0.7732], ["Al", 0.3927, 0.4185, 0.4438], ["Al", 0.4789, 0.3439, 0.6983], ["Mg", 0.9517, 0.5019, 0.5171], ["Mg", 0.3486, 0.6586, 0.7878], ["O", 0.3749, 0.785, 0.4322], ["O", 0.1864, 0.5646, 0.3579], ["O", 0.1939, 0.1752, 0.794], ["Al", 0.7754, 0.6251, 0.3377], ["O", 0.3492, 0.487, 0.8077], ["O", 0.4462, 0.384, 0.6149], ["O", 0.7909, 0.8262, 0.505], ["O", 0.1558, 0.276, 0.364], ["Mg", 0.6899, 0.3058, 0.5652], ["O", 0.1524, 0.6353, 0.5532], ["Mg", 0.18, 0.4978, 0.5112], ["Al", 0.2034, 0.6606, 0.4132], ["Al", 0.6722, 0.8256, 0.7957], ["Mg", 0.9426, 0.6175, 0.265], ["O", 0.824, 0.9869, 0.8114], ["Mg", 0.5572, 0.8698, 0.466], ["Mg", 0.0297, 0.8512, 0.6683], ["O", 0.5412, 0.9603, 0.6858], ["Al", 0.1536, 0.6394, 0.7185], ["O", 0.8005, 0.6563, 0.4027], ["O", 0.5168, 0.8253, 0.8134], ["O", 0.9094, 0.653, 0.4984], ["O", 0.1719, 0.8025, 0.7049], ["Mg", 0.3018, 0.3694, 0.5641], ["Mg", 0.4793, 0.9796, 0.8266], ["O", 0.7643, 0.4915, 0.8895], ["Al", 0.2656, 0.6344, 0.299], ["Mg", 0.8412, 0.6338, 0.8334], ["Al", 0.9471, 0.9433, 0.2967], ["O", 0.0284, 0.9562, 0.412], ["Al", 0.8532, 0.735, 0.5425], ["O", 0.938, 0.7713, 0.3096], ["O", 0.6745, 0.1373, 0.301], ["O", 0.655, 0.6694, 0.3099], ["O", 0.5169, 0.8426, 0.5407], ["Al", 0.6535, 0.212, 0.4535], ["O", 0.6862, 0.6669, 0.8073], ["O", 0.9718, 0.2565, 0.2403], ["O", 0.9763, 0.1806, 0.435], ["O", 0.4764, 0.3041, 0.8647], ["Mg", 0.3532, 0.1662, 0.6097], ["Mg", 0.044, 0.4379, 0.6047], ["Mg", 0.0473, 0.815, 0.4562], ["O", 0.0094, 0.8109, 0.8239], ["O", 0.6151, 0.1775, 0.8028], ["Mg", 0.7323, 0.6674, 0.7287], ["O", 0.1423, 0.7777, 0.4017], ["Al", 0.3424, 0.1286, 0.4995], ["O", 0.3905, 0.0624, 0.2539], ["O", 0.2981, 0.3346, 0.7105], ["Al", 0.7613, 0.31, 0.3305], ["Mg", 0.6681, 0.8149, 0.5665], ["O", 0.1408, 0.0572, 0.6391], ["Mg", 0.1767, 0.8216, 0.5571], ["Al", 0.3125, 0.1185, 0.3014], ["O", 0.2354, 0.1638, 0.5471], ["Mg", 0.7397, 0.5101, 0.4538], ["Mg", 0.3475, 0.7063, 0.5877], ["O", 0.1315, 0.0294, 0.2978], ["O", 0.9654, 0.2497, 0.6502], ["O", 0.8226, 0.4762, 0.7883], ["Mg", 0.0563, 0.3729, 0.3955], ["O", 0.2806, 0.2155, 0.4418], ["O", 0.0628, 0.9394, 0.7372], ["Mg", 0.47, 0.2475, 0.393], ["Mg", 0.1114, 0.8893, 0.354], ["O", 0.7964, 0.2334, 0.7344], ["Al", 0.0708, 0.04, 0.577], ["Mg", 0.3328, 0.9376, 0.4256], ["Mg", 0.6663, 0.284, 0.8712], ["Mg", 0.785, 0.1408, 0.8023], ["Al", 0.6095, 0.8491, 0.6736], ["Al", 0.8481, 0.1116, 0.6103], ["O", 0.4256, 0.7853, 0.3071], ["O", 0.6828, 0.3559, 0.6875], ["Mg", 0.9001, 0.1749, 0.5019], ["O", 0.5681, 0.531, 0.6917], ["Mg", 0.7954, 0.0581, 0.3957], ["Al", 0.1066, 0.144, 0.412], ["Al", 0.9653, 0.3211, 0.709], ["O", 0.8318, 0.9147, 0.2441], ["Mg", 0.9899, 0.4637, 0.8072], ["O", 0.5243, 0.3411, 0.7656], ["Mg", 0.5121, 0.005, 0.5703], ["O", 0.0115, 0.8535, 0.5756], ["O", 0.6617, 0.8558, 0.4064], ["O", 0.7961, 0.6404, 0.2216], ["Mg", 0.8146, 0.0876, 0.2763], ["O", 0.7507, 0.3583, 0.4934], ["O", 0.2467, 0.4876, 0.6038], ["O", 0.1445, 0.6529, 0.7872], ["O", 0.7885, 0.4797, 0.311], ["Al", 0.8456, 0.5043, 0.662], ["O", 0.3315, 0.4631, 0.4979], ["O", 0.9441, 0.0858, 0.5611], ["Mg", 0.5318, 0.7144, 0.3581], ["Mg", 0.3588, 0.9449, 0.6802], ["O", 0.3119, 0.9696, 0.7958], ["O", 0.7058, 0.1484, 0.599], ["O", 0.1003, 0.5762, 0.2633], ["H", 0.4145, 0.0935, 0.2189], ["H", 0.4728, 0.6133, 0.2237], ["H", 0.727, 0.5551, 0.2049], ["H", 0.0155, 0.2488, 0.2093], ["H", 0.9181, 0.2789, 0.8834], ["H", 0.4306, 0.292, 0.8974], ["H", 0.5599, 0.0352, 0.9251], ["H", 0.7395, 0.5149, 0.922]]}, "definitions": "The barrier for holes is the channel's valence edge less the insulator's, and that for electrons is the insulator's conduction edge less the channel's. By our own rule, the glass's valence edge passes over one filled level for every 20 anions, which in oxides usually puts it 0.2 to 0.7 eV under the highest, and with nitrogen can put it further. Its conduction edge passes over up to as many empty levels that are spread over fewer than ten atoms.", "run_times": ["r²SCAN and HSE06 on the channel in our DFT code, 2 runs (3 to 12 atoms): 8 to 30 s each on 16 vCPUs (AMD EPYC, Intel Xeon).", "melt, quench and vibrations of the glass with PET-MAD, 6 runs (132 atoms): 1,480 to 3,333 s each on 4 vCPUs (AMD EPYC, Intel Xeon).", "r²SCAN relaxation of the glass in our DFT code, 6 runs (132 atoms): 103 to 296 s each on 16 vCPUs (AMD EPYC).", "levels of the glass in our DFT code, once with HSE06 and twice with dielectric-dependent PBE0, 6 runs (132 atoms): 271 to 443 s each on 16 vCPUs (AMD EPYC).", "melt and quench of the film with PET-MAD, 16 runs (155 atoms): 2,309 to 3,369 s each on 4 vCPUs (AMD EPYC).", "relaxation of the sheet on the film with PET-MAD and D3, 16 runs (191 atoms): 580 to 854 s each on 4 vCPUs (AMD EPYC).", "r²SCAN+rVV10 relaxation of the stack in our DFT code, 16 runs (191 atoms): 63 to 221 s each on 16 vCPUs (AMD EPYC, Intel Xeon)."]}